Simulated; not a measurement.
{"formula": "CrIrSe4", "space_group": "P2_1/c", "property": "magnetic ground state among collinear orders", "method": {"name": "r²SCAN", "program": "dft", "known_error": "On metals of V to Ni other than oxides and halides in our tests, it told rightly whether a magnet has a net moment or is an antiferromagnet in 82 of 96, made strong magnets' net moments 14% too large on average, and gave moments to 13 of 22 that have no magnetic order. Its competing phases and elements may have used any of our builds. Put on one zero, their energies agreed within 0.13 meV per atom in nine of ten, but about one magnetic run in fifty ended in another state."}, "notes": ["The moments are spins alone, and a site's is that within a sphere whose radius is about 0.4 of its atom's shortest bond.", "A label such as Se1 counts that element's sites, in the structure's order.", "The values with spin–orbit coupling rest on a further run, with no atom moved and the spins started along c. All the others leave it out.", "The polarisation is averaged over about 0.1 eV.", "Moments that are too large can reverse the polarisation's sign, as they do in iron.", "In our tests r²SCAN made most magnetic metals' net moments too large, a few by over half. A weak moment can be several times too large, and even a large one may not be real.", "Without a U, r²SCAN can turn an insulating sulfide or selenide with moments into a metal, as r²SCAN did GaV₄S₈ in our tests, though most such metals had no gap in HSE06 either."], "caution": "Some of these results are doubtful; see the notes after them.", "values": {"magnetic_order": "ferromagnetic", "kind_of_order_is_decided_in_this_method": false, "net_moment_μB_per_formula_unit": 1.51, "magnetisation_T": 0.16, "site_moments_μB": {"Cr": 2.47, "Ir": -0.16, "Se1": -0.21, "Se2": -0.14}, "spin_polarisation_at_fermi_level_percent": 7, "with_spin_orbit": {"sizes_of_spin_moments_μB": {"Cr": 2.49, "Ir": 0.14, "Se": 0.18}, "net_spin_moment_μB_per_formula_unit": 1.58}, "without_it_on_the_same_k_points": {"sizes_of_spin_moments_μB": {"Cr": 2.49, "Ir": 0.15, "Se": 0.18}, "net_spin_moment_μB_per_formula_unit": 1.56}, "list_of_orders": [{"order": "parallel spins", "energy_meV_per_magnetic_atom": 0}, {"order": "spins opposed in half of the Cr–Cr pairs at 4.27 Å, half at 6.04 Å and none at 6.06 Å", "energy_meV_per_magnetic_atom": 13.7}, {"order": "spins opposed in none of the Cr–Cr pairs at 4.27 Å, none at 6.04 Å and half at 6.06 Å", "energy_meV_per_magnetic_atom": 19.8}, {"order": "spins opposed in half of the Cr–Cr pairs at 4.27 Å, half at 6.04 Å and all at 6.06 Å", "energy_meV_per_magnetic_atom": 40}, {"order": "spins opposed in all of the Cr–Cr pairs at 4.27 Å, none at 6.04 Å and none at 6.06 Å", "energy_meV_per_magnetic_atom": 59}]}, "structure": {"cell": {"a": 6.065, "b": 6.032, "c": 6.045, "beta": 90.63}, "sites": [["Cr", "2a", 0, 0, 0], ["Ir", "2d", 0.5, 0, 0.5], ["Se", "4e", 0.1301, 0.1327, 0.3688], ["Se", "4e", 0.3668, 0.6307, 0.3668]], "relaxed_in": "r²SCAN", "starting_structure": "a calculated one from the Alexandria database"}, "ground_state": {"method": "r²SCAN", "program": "dft", "energy_above_hull_meV_per_atom": 124}, "notes_on_the_results": {"notes": ["By their coarse meshes of k-points, the list's energies can be several meV off.", "The magnetic order is undecided, since the lowest states are too close to rank with confidence. One of them has opposed spins and no net moment, and the values are for another.", "This is the lowest state found from 12 collinear starts. The list's distances and energies, per Cr, are from rougher runs with fewer k-points, on the structure relaxed from parallel spins. With the two compared states relaxed and with the full k-points, the best other state lies 0.8 meV per Cr higher. The best other state turns over less often than the simplest orders do, as with two layers up and two down, or unevenly, as with one spin in four. Against parallel spins, the lowest of the simplest lies at +44 meV per Cr with the full k-points. The list leaves out further states, from +32 up."]}}